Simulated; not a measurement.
{"formula": "Na3AlS3", "space_group": "P2_1/c", "property": "refractive index and optical absorption", "method": {"name": "r²SCAN by independent particles, moved to HSE06's gap, without excitons, local fields, phonons or spin–orbit coupling", "program": "dft", "known_error": "In our tests on 54 crystals with direct gaps over 1.2 eV, it missed the refractive index measured below the gap by 3% on average, while Abbe numbers were about a quarter too high, and absorption near the edge was often only half the measured."}, "notes": ["The remaining notes are on the crystal's structure and ground state.", "The gap in r²SCAN is typically 20 to 30% too narrow, by our tests."], "values": {"refractive_index_at_long_wavelengths": 1.91, "electronic_permittivity": 3.66, "refractive_index_at_589_nm": 1.97, "refractive_index_at_589_nm_by_polarisation": {"along b": 1.96, "nearly perpendicular to the bc plane": 1.97, "at 9° from c": 1.98}, "birefringence_at_long_wavelengths": 0.018, "birefringence_at_589_nm": 0.021, "abbe_number": 23, "onset_of_direct_absorption_at_1_per_μm_eV": 4.57, "onset_above_band_gap_eV": 0.34, "onset_of_direct_absorption_at_10_per_μm_eV": 5.18, "direct_absorption_at_589_nm_per_μm": 0, "efficiency_of_an_ideal_solar_cell_0.5_μm_thick_by_direct_absorption_percent": 0.0}, "structure": {"cell": {"a": 7.156, "b": 6.866, "c": 14.49, "beta": 119.14}, "sites": [["Na", "4e", 0.0678, 0.0347, 0.2904], ["Na", "4e", 0.2689, 0.5091, 0.6136], ["Na", "4e", 0.3035, 0.0093, 0.6002], ["Al", "4e", 0.3366, 0.6384, 0.4192], ["S", "4e", 0.0542, 0.7476, 0.9263], ["S", "4e", 0.3438, 0.7362, 0.2752], ["S", "4e", 0.3528, 0.1963, 0.9307]], "relaxed_in": "r²SCAN", "starting_structure": "a calculated one from the Materials Cloud three-dimensional crystals database, as copied in the data set Massive Atomic Diversity"}, "ground_state": {"method": "r²SCAN", "program": "dft", "energy_above_hull_meV_per_atom": 0, "magnetic_order": "none"}, "notes_on_the_results": {"notes": ["Every transition is moved up by 0.40 eV, which makes the least direct gap 4.36 eV, as in HSE06. The band gap in HSE06 is 4.23 eV, and without phonons nothing is absorbed between the two.", "The transition across r²SCAN's least direct gap, at Γ, is forbidden or nearly so: its Kane energy 2|p|²/m is under 0.01 eV. The first transition at that point whose mean Kane energy is 1 eV or more lies 0.18 eV higher.", "Some polarisation reaches 1 per μm at 4.55 eV, and at 4.65 eV all of them do, a spread of 0.09 eV. The first polarisation lies along b and the last at 57° from c, 90° apart.", "Up to 11 eV, the mean ε₂, smoothed, has a peak of 7.5 at 8.0 eV.", "The onsets share the error of HSE06's gap. In our tests on crystals other than halides to which it gave 4 to 6 eV, HSE06 missed 14 measured band gaps by 0.4 eV on average, nearly always too narrow, and 28 edges of absorption by as much, either way."]}, "run_times": {"this_property": ["HSE06 single point with band energies (28 atoms, 8 k-points, bands at 6 k-points): 57 s on 16 vCPUs (AMD EPYC).", "r²SCAN single point with independent-particle optics, 2 runs (28 atoms, 36 k-points): 18 s (1 k-point for the optics, 60 empty bands) and 3.5 min (116 empty bands) on 16 vCPUs (AMD EPYC).", "Together these used 76 vCPU-minutes."]}}